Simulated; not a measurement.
{"formula": "BaCu2P4", "space_group": "Fddd", "property": "surface energy and work function", "of": {"face": "(0 0 1)", "termination": "half a plane of Ba, with 2 P at 1.03 Å beneath it as cut"}, "method": {"name": "r²SCAN on a slab", "program": "dft", "known_error": "In our r²SCAN tests, work functions were 0.2 eV too low on average and up to 0.7 (37 faces of 16 crystals), and five elements' mean surface energies within 21% of measurement; compounds' are untested."}, "notes": ["The surface stress is rough: in our test on one face of a metal, it went from 0.8 to 1.9 N/m with the mesh and the thickness.", "The cut leaves half of one plane on each side, and a face that ends in a whole plane can have very different values.", "The slab is bare and stoichiometric. A learned potential (PET-OMat) chose its cut and starting positions, from which r²SCAN relaxed it. A reconstruction may have been missed, and no other thickness was tried."], "structure": {"origin_choice": 2, "cell": {"a": 5.436, "b": 10.204, "c": 18.948}, "sites": [["Ba", "8a", 0.125, 0.125, 0.125], ["Cu", "16g", 0.125, 0.125, 0.5033], ["P", "32h", 0.0578, 0.3154, 0.5707]], "relaxed_in": "r²SCAN", "starting_structure": "a calculated one from the Materials Project", "slab": {"atoms": 56, "thickness_A": 18.9, "surface_cell": {"a": 5.44, "b": 10.2, "gamma": 90.0}}}, "values": {"surface_energy_J_per_m2": 0.84, "work_function_eV": 3.07, "tensile_surface_stress_averaged_over_directions_N_per_m": 0.3, "outer_atoms_move_out_from_slab_middle_A": {"Ba": -0.41}}, "ground_state": {"method": "r²SCAN", "program": "dft", "energy_above_hull_meV_per_atom": 0, "magnetic_order": "none"}, "notes_on_the_results": {"notes": ["The cut breaks 14.4 Ba–P (3.22 to 3.34 Å) and 7.2 P–P (2.18 Å) bonds per nm², besides 14.4 Ba–P (3.79 to 3.89 Å) contacts, for the two new faces together.", "Another cut of this face gives 0.83 J/m², as the mean of its two sides."]}, "run_times": {"this_property": ["The learned potential PET-OMat, first guess at the structure, which DFT may not use (14 atoms): 12 s on 4 vCPUs (AMD EPYC).", "The learned potential PET-OMat, screening and relaxations of candidate slabs, 3 runs (at most 112 atoms): from 67 s (1 face) to 5.6 min (12 faces) on 16 vCPUs (AMD EPYC), summing to 8.4 min.", "r²SCAN relaxation in a fixed cell, 4 runs (cell with vacuum): from 42 s (42 atoms, 28 k-points, 5 steps) to 95 s (56 atoms, 28 k-points, 6 steps) on 16 vCPUs (AMD EPYC), summing to 4.7 min.", "r²SCAN single point, 8 runs: from 27 s (14 atoms, 700 k-points) to 1.7 min (56 atoms, 36 k-points, cell with vacuum) on 16 vCPUs (AMD EPYC), summing to 8.5 min.", "Together these used 5.8 vCPU-hours.", "These runs were for 4 cuts of its faces together."]}}